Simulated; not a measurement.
{"formula": "Mg2SnO4", "space_group": "Imma", "property": "point defect", "of": {"defect": "V on Sn's site"}, "method": {"name": "r²SCAN supercell at one k-point, searched from several starting structures in PBEsol, relaxed in VASP, given its energies by single points in our DFT code, corrected for its size, and set against HSE06's band edges", "program": "VASP 6.6.1 for the supercells' structures, with our DFT code for their energies, our DFT code for the band edges and the permittivity, and pydefect 0.10.1 for the correction", "known_error": "Twenty-nine levels of Ti to Cu, nearly all in tetrahedral semiconductors, were 0.2 eV from measured ones on average, but both in gaps of over 3.5 eV were 0.8 too high; formation energies were 0.5 eV off for Schottky and Frenkel pairs, nearly all in halides, and a like calculation of neutral oxygen vacancies was 0.8 eV off. All those tests but the oxygen vacancies' had VASP's energies for the supercells, and not our DFT code's. The cells weren't relaxed again in our DFT code, which would usually change the energies only slightly. A capture's relaxation and emission peak are more sensitive to that."}, "notes": ["Charges from +1 to −1 were calculated, in a supercell of 84 atoms whose images lie 10.5 Å apart. There, at one mean-value k-point, away from Γ, VASP relaxed 14 defect structures with PBEsol, and then, with r²SCAN, the best at each charge that the defect held. A relaxation stops, often at its first step in the second functional, once it is predicted to gain under 4 meV more in the first or 8 meV in the second, and that gain is counted. One that runs out of steps may have up to 50 meV left. The size correction (after Kumagai and Oba) uses a static permittivity of 7.5 to 8.8 by axis.", "Where V has a partly filled d or f shell, its levels are less sure, since r²SCAN misplaces such a shell.", "The remaining notes are on the crystal's structure and ground state.", "The gap in r²SCAN is typically 20 to 30% too narrow, by our tests."], "caution": "Some of these results are doubtful; see the notes after them.", "structure": {"cell": {"a": 6.046, "b": 6.216, "c": 8.596}, "sites": [["Mg", "4c", 0.25, 0.25, 0.25], ["Mg", "4e", 0, 0.25, 0.6371], ["Sn", "4a", 0, 0, 0], ["O", "8h", 0, 0.0181, 0.2357], ["O", "8i", 0.2334, 0.25, 0.0037]], "relaxed_in": "r²SCAN", "starting_structure": "a calculated one from the Materials Project"}, "values": {"host_band_gap_eV": 4.48, "stable_charges": [1, 0, -1], "transition_levels": [{"charges": "+1/0", "above_valence_band_eV": 2.03, "below_conduction_band_eV": 2.44}, {"charges": "0/-1", "above_valence_band_eV": 3.97, "below_conduction_band_eV": 0.51}], "formation_energy_with_fermi_level_at_valence_band_top_eV": {"+1": -1.79, "0": 0.24, "-1": 4.21}, "formation_energy_with_fermi_level_in_mid_gap_eV": 0.24, "growth_for_these_energies": {"favours_the_defect": "most", "chemical_potentials_from_elements_at_0_K_eV": {"V": -2.52, "Sn": 0.0}, "in_equilibrium_with": ["elemental Sn", "solid MgO from the Materials Project", "solid Mg₃V₂O₈ from the Materials Project"]}, "unpaired_electrons": {"+1": 0, "0": 1, "-1": 2}, "capture_of_a_carrier": {"charge_before": 1, "captures": "electron", "zero_phonon_line_eV": 2.44, "relaxation_energy_eV": 0.87, "mean_phonon_energy_meV": 78, "huang_rhys_factor": 11.1, "classical_barrier_to_nonradiative_capture_eV": 0.71, "emission_peak_if_radiative_eV": 1.58, "emission_width_at_300_K_eV": 0.64}}, "ground_state": {"method": "r²SCAN", "program": "our DFT code", "energy_above_hull_meV_per_atom": 10, "magnetic_order": "none"}, "notes_on_the_results": {"notes": ["Aligned by the mean electrostatic potential, HSE06's valence-band top lies 0.81 eV below r²SCAN's, and its conduction-band bottom 0.20 eV above r²SCAN's, whose gap is 3.47 eV with the supercell's settings. These values leave out spin–orbit coupling, which hardly changes the ground state's gap. Unless it is said below, a deep level stays put while those edges move, so its depth changes by that edge's shift.", "The formation energies and levels are from single points in our DFT code with r²SCAN, at the same k-point, on the structures that VASP relaxed: the perfect cell's and the defect's at charges of +1, 0 and −1. The elements' energies are our DFT code's too, as the chemical potentials are. The structures, the spins, the orbitals that decide which states count and the relaxation that follows a capture are VASP's. So are r²SCAN's own gap and band edges above.", "At a charge of +1, it has 6 O at 1.85 to 1.94 Å, where Sn had 6 O at 2.03 to 2.10 Å. At a charge of 0, with one unpaired electron and 89% of the atoms' spin on one V, it has 6 O at 1.87 to 2.03 Å, where Sn had 6 O at 2.03 to 2.10 Å. At a charge of −1, with two unpaired electrons and 97% of the atoms' spin on one V, it has 6 O at 1.99 to 2.09 Å, where Sn had 6 O at 2.03 to 2.10 Å.", "At a charge of +1 the defect can capture an electron from the conduction-band bottom, which frees 2.44 eV. The atoms then move, by 0.9 amu^½ Å in mass-weighted distance, and give 0.87 eV to phonons, so the emission peaks at 1.58 eV. Of that relaxation, 0.38 eV is the correction for the cell's size, mostly for the ions' polarisation beyond it. The motion and its forces are only those within the cell. By the forces that set off that motion, the phonons' mean energy is 78 meV, and so the Huang–Rhys factor is 11. That makes the band 0.61 eV wide at half its height in the cold, and 0.64 eV at 300 K. The two states' parabolas cross 0.71 eV up, which is the classical barrier to capture without light. Any error in HSE06's gap passes into these energies. Stiff modes rule the phonons' mean energy, so the Huang–Rhys factor is a lower bound. This isn't the light of a transition within V's own d or f shells, which wasn't calculated. In our tests in GaN, this method's emission peaks were 0.15 to 0.9 eV too low.", "O₂ is taken as no richer than at 1000 K and 1 bar, and all else is at 0 K. With the Fermi level less than 1.79 eV above the valence-band top, or less than 0.26 eV below the conduction-band bottom, its energy is below zero, so it would form until it had pushed the Fermi level back.", "Only the nearest neighbours are listed, so longer bonds may be left out. HSE06 often makes so wide a gap too narrow, by a few tenths of an eV or, in the widest, by over 2 eV, so levels may lie further from one edge or both than is given, and one just inside the true gap may be missed. The edges' error also passes into the formation energies of charged states, and of those with a shallow or localised carrier.", "The remaining notes are on the crystal's structure and ground state.", "The crystal lies 10 meV per atom above another structure of this formula, one from Alexandria in space group P4_122."]}, "run_times": {"this_property": ["Our DFT code, r²SCAN single point (14 atoms, 4×4×4 k-mesh): 9 s on 4 vCPUs (AMD EPYC).", "Our DFT code, HSE06 single point with band energies (14 atoms, 3×3×3 k-mesh, bands at 1 k-point): 14 s on 16 vCPUs (AMD EPYC).", "Our DFT code, r²SCAN single point with band energies (14 atoms, 5×5×5 k-mesh, bands at 4 k-points): 11 s on 4 vCPUs (AMD EPYC).", "Our DFT code, r²SCAN DFPT Γ-point phonons, permittivity and Born charges with their ground state (14 atoms, 4×4×4 k-mesh, further k-points of its own for the field's response): 23 s on 16 vCPUs (AMD EPYC).", "pydefect, finite-size charge corrections, 14 runs: 1 to 4 s each on 4 vCPUs (AMD EPYC), summing to 44 s.", "Our DFT code, r²SCAN single point, 4 runs (84 atoms, 1 k-point): from 40 s to 1.7 min (spin-polarised, charged cell) on 4 vCPUs (Intel Xeon), summing to 4.6 min.", "Its runs, timed or not, include those on the perfect crystal, and any on an element, but not those behind its hull of competing phases."]}}